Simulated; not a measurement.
{"formula": "SrCa2WN4", "space_group": "Pmn2_1", "property": "infrared spectrum", "method": {"name": "r²SCAN, from the harmonic vibrations at Γ and the Born charges", "program": "dft", "known_error": "In our tests of r²SCAN on 200 measured infrared and Raman lines of 41 crystals, half of the frequencies were within 1.6% and nine in ten within 7%, soft ones worst, but no intensity was compared with a measurement."}, "notes": ["By symmetry, the optical modes are 10A2, seen in Raman spectra alone; and 13A1 + 9B1 + 13B2, seen in both Raman and infrared spectra.", "Only a few kinds of bond are examined in naming a mode's motion, so it may also stretch others.", "The lines are at their harmonic, transverse frequencies. Stability away from Γ wasn't calculated. Intensities are areas, averaged over directions and for a mole of the formula as it's written. A relative one has the largest as 100, and is null where symmetry forbids the line. Brackets give the direction of the field that is absorbed. Only the main shares of the kinetic energy are given.", "The values leave out spin–orbit coupling.", "The remaining notes are on the crystal's structure and ground state.", "The gap in r²SCAN is typically 20 to 30% too narrow, by our tests."], "caution": "The crystal's structure or ground state is in some doubt; see the notes after the results.", "values": {"infrared_active_lines": 35, "strongest_line_cm-1": 682, "its_intensity_km_per_mol": 2069, "total_intensity_km_per_mol": 7663, "highest_polar_longitudinal_frequency_cm-1": 894, "lines": [{"frequency_cm-1": 78, "symmetry": "A2", "relative_intensity": null, "raman_active": true, "kinetic_energy": "Sr 44%, W 34%, N 16%"}, {"frequency_cm-1": 107, "symmetry": "A1 (∥ c)", "relative_intensity": 0, "raman_active": true, "kinetic_energy": "Sr 68%, W 15%"}, {"frequency_cm-1": 112, "symmetry": "B2 (∥ b)", "relative_intensity": 0, "raman_active": true, "kinetic_energy": "W 56%, Sr 33%", "motion": "shifts WN₄ groups"}, {"frequency_cm-1": 120, "symmetry": "B2 (∥ b)", "relative_intensity": 0, "raman_active": true, "kinetic_energy": "Sr 60%, W 24%"}, {"frequency_cm-1": 121, "symmetry": "A1 (∥ c)", "relative_intensity": 0, "raman_active": true, "kinetic_energy": "W 62%", "motion": "shifts WN₄ groups"}, {"frequency_cm-1": 126, "symmetry": "A2", "relative_intensity": null, "raman_active": true, "kinetic_energy": "Ca 68%, N 26%"}, {"frequency_cm-1": 140, "symmetry": "B1 (∥ a)", "relative_intensity": 1, "raman_active": true, "kinetic_energy": "Sr 53%, Ca 25%"}, {"frequency_cm-1": 151, "symmetry": "A1 (∥ c)", "relative_intensity": 7, "raman_active": true, "kinetic_energy": "Sr 66%, W 22%"}, {"frequency_cm-1": 154, "symmetry": "A2", "relative_intensity": null, "raman_active": true, "kinetic_energy": "W 40%, Sr 39%"}, {"frequency_cm-1": 169, "symmetry": "B2 (∥ b)", "relative_intensity": 2, "raman_active": true, "kinetic_energy": "Sr 67%, W 17%"}, {"frequency_cm-1": 188, "symmetry": "A2", "relative_intensity": null, "raman_active": true, "kinetic_energy": "Ca 87%"}, {"frequency_cm-1": 191, "symmetry": "B1 (∥ a)", "relative_intensity": 2, "raman_active": true, "kinetic_energy": "Ca 68%, Sr 21%"}, {"frequency_cm-1": 203, "symmetry": "A1 (∥ c)", "relative_intensity": 8, "raman_active": true, "kinetic_energy": "Ca 80%"}, {"frequency_cm-1": 206, "symmetry": "B1 (∥ a)", "relative_intensity": 8, "raman_active": true, "kinetic_energy": "Ca 56%, W 25%, N 17%"}, {"frequency_cm-1": 221, "symmetry": "B2 (∥ b)", "relative_intensity": 3, "raman_active": true, "kinetic_energy": "Ca 64%, N 24%"}, {"frequency_cm-1": 227, "symmetry": "B1 (∥ a)", "relative_intensity": 0, "raman_active": true, "kinetic_energy": "Ca 91%"}, {"frequency_cm-1": 239, "symmetry": "A2", "relative_intensity": null, "raman_active": true, "kinetic_energy": "Ca 90%"}, {"frequency_cm-1": 239, "symmetry": "B2 (∥ b)", "relative_intensity": 5, "raman_active": true, "kinetic_energy": "Ca 80%"}, {"frequency_cm-1": 250, "symmetry": "A1 (∥ c)", "relative_intensity": 2, "raman_active": true, "kinetic_energy": "Ca 51%, Sr 23%, N 20%"}, {"frequency_cm-1": 267, "symmetry": "A1 (∥ c)", "relative_intensity": 3, "raman_active": true, "kinetic_energy": "Ca 92%"}, {"frequency_cm-1": 282, "symmetry": "B2 (∥ b)", "relative_intensity": 2, "raman_active": true, "kinetic_energy": "Ca 50%, N 40%"}, {"frequency_cm-1": 294, "symmetry": "A2", "relative_intensity": null, "raman_active": true, "kinetic_energy": "N 86%", "motion": "turns WN₄ groups"}, {"frequency_cm-1": 300, "symmetry": "B2 (∥ b)", "relative_intensity": 0, "raman_active": true, "kinetic_energy": "Ca 63%, N 34%"}, {"frequency_cm-1": 310, "symmetry": "A1 (∥ c)", "relative_intensity": 2, "raman_active": true, "kinetic_energy": "N 71%, Ca 27%", "motion": "turns WN₄ groups"}, {"frequency_cm-1": 316, "symmetry": "B1 (∥ a)", "relative_intensity": 0, "raman_active": true, "kinetic_energy": "N 72%, Ca 21%", "motion": "turns WN₄ groups"}, {"frequency_cm-1": 344, "symmetry": "A2", "relative_intensity": null, "raman_active": true, "kinetic_energy": "N 76%, Ca 22%", "motion": "turns WN₄ groups"}, {"frequency_cm-1": 371, "symmetry": "B1 (∥ a)", "relative_intensity": 2, "raman_active": true, "kinetic_energy": "N 97%", "motion": "turns WN₄ groups"}, {"frequency_cm-1": 379, "symmetry": "A1 (∥ c)", "relative_intensity": 18, "raman_active": true, "kinetic_energy": "N 86%", "motion": "bends WN₄ groups"}, {"frequency_cm-1": 407, "symmetry": "B2 (∥ b)", "relative_intensity": 1, "raman_active": true, "kinetic_energy": "N 89%", "motion": "bends WN₄ groups"}, {"frequency_cm-1": 415, "symmetry": "A1 (∥ c)", "relative_intensity": 0, "raman_active": true, "kinetic_energy": "N 95%", "motion": "bends WN₄ groups"}, {"frequency_cm-1": 427, "symmetry": "B1 (∥ a)", "relative_intensity": 6, "raman_active": true, "kinetic_energy": "N 90%", "motion": "bends WN₄ groups"}, {"frequency_cm-1": 435, "symmetry": "A2", "relative_intensity": null, "raman_active": true, "kinetic_energy": "N 94%", "motion": "bends WN₄ groups"}, {"frequency_cm-1": 445, "symmetry": "B2 (∥ b)", "relative_intensity": 23, "raman_active": true, "kinetic_energy": "N 91%", "motion": "bends WN₄ groups"}, {"frequency_cm-1": 455, "symmetry": "B2 (∥ b)", "relative_intensity": 5, "raman_active": true, "kinetic_energy": "N 95%", "motion": "bends WN₄ groups"}, {"frequency_cm-1": 467, "symmetry": "A1 (∥ c)", "relative_intensity": 0, "raman_active": true, "kinetic_energy": "N 95%", "motion": "bends WN₄ groups"}, {"frequency_cm-1": 519, "symmetry": "B1 (∥ a)", "relative_intensity": 13, "raman_active": true, "kinetic_energy": "N 92%", "motion": "bends WN₄ groups"}, {"frequency_cm-1": 522, "symmetry": "A2", "relative_intensity": null, "raman_active": true, "kinetic_energy": "N 93%", "motion": "bends WN₄ groups"}, {"frequency_cm-1": 676, "symmetry": "A1 (∥ c)", "relative_intensity": 0, "raman_active": true, "kinetic_energy": "N 91%", "motion": "stretches W–N antisymmetrically"}, {"frequency_cm-1": 682, "symmetry": "B1 (∥ a)", "relative_intensity": 100, "raman_active": true, "kinetic_energy": "N 90%", "motion": "stretches W–N antisymmetrically"}, {"frequency_cm-1": 715, "symmetry": "B2 (∥ b)", "relative_intensity": 73, "raman_active": true, "kinetic_energy": "N 91%", "motion": "stretches W–N antisymmetrically"}, {"frequency_cm-1": 718, "symmetry": "A1 (∥ c)", "relative_intensity": 79, "raman_active": true, "kinetic_energy": "N 92%", "motion": "stretches W–N antisymmetrically"}, {"frequency_cm-1": 741, "symmetry": "A2", "relative_intensity": null, "raman_active": true, "kinetic_energy": "N 91%", "motion": "stretches W–N antisymmetrically"}, {"frequency_cm-1": 752, "symmetry": "B2 (∥ b)", "relative_intensity": 0, "raman_active": true, "kinetic_energy": "N 93%", "motion": "stretches W–N antisymmetrically"}, {"frequency_cm-1": 890, "symmetry": "A1 (∥ c)", "relative_intensity": 1, "raman_active": true, "kinetic_energy": "N 100%", "motion": "stretches W–N symmetrically"}, {"frequency_cm-1": 893, "symmetry": "B2 (∥ b)", "relative_intensity": 0, "raman_active": true, "kinetic_energy": "N 99%", "motion": "stretches W–N symmetrically"}]}, "structure": {"cell": {"a": 7.8, "b": 6.479, "c": 5.544}, "sites": [["Sr", "2a", 0, 0.1552, 0], ["Ca", "4b", 0.245, 0.3265, 0.4922], ["W", "2a", 0, 0.8149, 0.4651], ["N", "2a", 0, 0.1023, 0.5287], ["N", "2a", 0, 0.7974, 0.1324], ["N", "4b", 0.2031, 0.6826, 0.5658]], "relaxed_in": "r²SCAN", "starting_structure": "a calculated one from the Alexandria database"}, "ground_state": {"method": "r²SCAN", "program": "dft", "energy_above_hull_meV_per_atom": 18, "magnetic_order": "none"}, "notes_on_the_results": {"notes": ["The Born charges, as means over directions and each element's atoms, are 2.39 for Sr, 2.29 for Ca, 3.09 for W and −2.52 for N. A line's dipole needn't follow from the mean Born charges, since their principal values run from −4.36 to −1.44 for N.", "The remaining notes are on the crystal's structure and ground state.", "The crystal lies 18 meV per atom above another structure of this formula, a measured one (COD 7222546) in space group Pbca."]}, "run_times": {"this_property": ["r²SCAN DFPT Γ-point phonons, permittivity and Born charges with their ground state (16 atoms, 36 k-points, further k-points of its own for the field's response): 30 s on 16 vCPUs (AMD EPYC)."]}}